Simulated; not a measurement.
{"formula": "NaTl2WF6", "space_group": "C2/m", "property": "effective masses", "method": {"name": "r²SCAN+U without spin–orbit coupling or phonons, as the bare bands' conductivity masses, averaged over each edge's carriers at 300 K", "program": "The DFT code and BoltzTraP2 26.3.1"}, "notes": ["A carrier's mass is the harmonic mean over directions.", "The distance to the next band is the least at one k-point, among the states within 0.1 eV of the edge.", "A density-of-states mass is that of one band with both spins which would hold as many carriers.", "Spin–orbit coupling on its heavy atoms can change the masses markedly.", "The moments are held in their order, which a real crystal may have lost at 300 K. Another order, even of nearly the same energy, can halve or double a heavy mass.", "These masses can depend strongly on the U, and with the same U two codes differed by a quarter in one of our tests. Real carriers in such a crystal may hop as small polarons, which are left out.", "Coordinates of k are in the reciprocal axes of the conventional cell.", "The remaining notes are on the crystal's structure and ground state.", "The gap in r²SCAN+U may be too narrow, but a U on Mo or W can also open a gap in a crystal that is really a metal.", "The magnetic orders were compared without spin–orbit coupling, which is strong on W, and can change which is lowest.", "r²SCAN+U can choose the wrong magnetic order, or give one to a crystal that really has none."], "caution": "Some of these results are doubtful; see the notes after them.", "values": {"electron_mass_mₑ": 0.48, "electron_masses_by_direction_mₑ": {"normal to the bc plane": 0.41, "along b": 0.52, "along c": 0.52}, "electron_density_of_states_mass_mₑ": 0.52, "effective_density_of_conduction_states_at_300_K_per_cm3": 9.5e+18, "conduction_bottom_at": "zone-boundary point k = (1, 0, 0)", "distance_to_the_next_conduction_band_of_its_spin_eV": 1.18, "distance_to_the_conduction_bottom_of_the_other_spin_eV": 0.15, "hole_mass_mₑ": 12, "hole_masses_by_direction_mₑ": {"at 12° from a": 12, "along b": 12, "at 12° from the normal to the ab plane": 12}, "hole_density_of_states_mass_mₑ": 15, "effective_density_of_valence_states_at_300_K_per_cm3": 1.5e+21, "valence_top_at": "zone-boundary point k = (1, 0, 0)", "distance_to_the_next_valence_band_of_its_spin_eV": 0.0, "distance_to_the_valence_top_of_the_other_spin_eV": 2.57}, "structure": {"cell": {"a": 10.566, "b": 6.09, "c": 6.115, "beta": 125.29}, "sites": [["Na", "2a", 0, 0, 0], ["Tl", "4i", 0.251, 0, 0.7516], ["W", "2d", 0, 0.5, 0.5], ["F", "4i", 0.2597, 0, 0.2765], ["F", "8j", 0.0093, 0.261, 0.7508]], "relaxed_in": "r²SCAN+U (U = 3 eV on W)", "starting_structure": "a calculated one from the Alexandria database"}, "ground_state": {"method": "r²SCAN+U", "program": "dft", "energy_above_hull_meV_per_atom": 0, "magnetic_order": "ferromagnetic", "kind_of_order_is_decided_in_this_method": false}, "notes_on_the_results": {"notes": ["The remaining notes are on the crystal's structure and ground state.", "The crystal's relaxation began in space group P2_1/c with 20 atoms in the primitive cell, and ended within 0.03 Å of the higher symmetry of space group C2/m.", "The lowest calculated mixture of competing phases rests on the fitted energy of W, with which that metal's compounds are usually off by 0.1 eV for each of its atoms, and seldom by over 0.3. Alloys and other metal-rich compounds of W are left out in r²SCAN+U, and one of them might lower the mixture.", "The magnetic order is undecided, since the lowest states are too close to rank with confidence."], "on_the_method": {"known_error": "We have no test on magnets or on bands as narrow as its holes', whose masses depend strongly on the functional and the U, and whose real carriers often hop as small polarons."}}, "run_times": {"this_property": ["r²SCAN+U single point with band energies, 5 runs (10 atoms, 6×6×6 k-mesh, spin-polarised): from 8 s (bands at 100 k-points) to 76 s (bands at 320 k-points) on 16 vCPUs, summing to 2.3 min.", "BoltzTraP2, band interpolation and Boltzmann transport (10 atoms, 5 bands, 597 irreducible k-points): 10 s on 4 vCPUs (AMD EPYC).", "Together these used 38 vCPU-minutes."]}}